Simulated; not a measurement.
{"formula": "YbCmTe3", "space_group": "Cmcm", "property": "Bader charges", "method": {"name": "r²SCAN+rVV10, with Bader's analysis of the density", "program": "our DFT code", "known_error": "In our tests on over 100 crystals, our DFT code's and VASP's mean charges of an element differed by 0.01 e in the median, and by about 0.3 e at most, in perchlorates, where our DFT code's match a calculation with all the electrons."}, "notes": ["A Bader charge is not an oxidation state: in a salt it's usually smaller, and in an alloy it also counts how the atoms share the space.", "Our own script averages the atoms' charges, and gives any maximum of the density on a bond between two like atoms of a non-metal or metalloid to those atoms.", "Electrons between the atoms, as in an electride, count as an atom's unless the density has a maximum there.", "The values leave out spin–orbit coupling.", "The remaining notes are on the crystal's structure and ground state.", "Nearly all the compounds of Cm from which the hull is built are copies of like elements' compounds, so a missing competing phase is likelier than usual.", "r²SCAN binds trivalent Yb too weakly, by about 0.6 eV for each Yb atom beyond its usual error, and divalent YbCl₂ by 0.4, in our tests against measurement. It also puts Yb's filled 4f levels too high, which narrows the gap of a compound of divalent Yb or closes it.", "r²SCAN+rVV10 can give a metal moments that are too large, or that the real one lacks, and can choose the wrong order."], "caution": "The crystal's structure or ground state is in some doubt; see the notes after the results.", "values": {"mean_charges_e": {"Yb": 1.59, "Cm": 1.64, "Te": -1.08}, "mean_basin_volumes_Å3": {"Yb": 16.6, "Cm": 22.0, "Te": 40.4}}, "structure": {"cell": {"a": 4.252, "b": 14.122, "c": 10.639}, "sites": [["Yb", "4a", 0, 0, 0], ["Cm", "4c", 0, 0.2485, 0.25], ["Te", "4c", 0, 0.908, 0.25], ["Te", "8f", 0, 0.352, 0.5669]], "relaxed_in": "r²SCAN+rVV10", "starting_structure": "a guess, made by putting other elements into another crystal's structure, with its cell estimated from like compounds, by learned potentials and a fit to DFT's volumes"}, "ground_state": {"method": "r²SCAN+rVV10", "program": "our DFT code", "energy_above_hull_meV_per_atom": 73, "magnetic_order": "ferromagnetic", "kind_of_order_is_decided_in_this_method": false}, "notes_on_the_results": {"notes": ["The remaining notes are on the crystal's structure and ground state.", "The magnetic order is undecided, since the lowest states are too close to rank with confidence.", "With an open 4f shell on Yb, the crystal may really have a gap: in our tests r²SCAN left none in NaYbS₂, to which HSE06 gave 2.2 eV."]}, "run_times": {"this_property": ["Our DFT code, r²SCAN+rVV10 single point with Bader charges (10 atoms, 288 k-points, spin-polarised): 3.8 min on 16 vCPUs (Intel Xeon)."]}}